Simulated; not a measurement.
{"formula": "MnFe2Rh3", "space_group": "P4/mmm", "property": "magnetic moments under pressure", "method": {"name": "r²SCAN, from cells of slightly less and more volume with the shape and atoms relaxed, at 0 K", "program": "dft", "known_error": "In our tests of r²SCAN on three strongly magnetic metals, the net moment's fall with pressure was within 12% of the measured one in two of them, but three times too small in YFe₂, and in 29 crystals whose d ln m/d ln V was 1 or more, another meta-GGA found no magnetic order in half, and typically differed by a factor of two in the rest."}, "notes": ["The remaining notes are on the crystal's structure and ground state.", "r²SCAN can give a metal moments that are too large, or that the real one lacks, and can choose the wrong order."], "caution": "The crystal's structure or ground state is in some doubt; see the notes after the results.", "structure": {"cell": {"a": 3.01, "c": 9.094}, "sites": [["Mn", "1a", 0, 0, 0], ["Fe", "2g", 0, 0, 0.333], ["Rh", "1d", 0.5, 0.5, 0.5], ["Rh", "2h", 0.5, 0.5, 0.1762]], "relaxed_in": "r²SCAN", "starting_structure": "a guess, made by putting other elements into another crystal's structure, and relaxing or resizing it with learned potentials"}, "values": {"log_moment_slope_with_log_volume": 0.24, "hydrostatic_bulk_modulus_GPa": 198}, "ground_state": {"method": "r²SCAN", "program": "dft", "energy_above_hull_meV_per_atom": 0, "magnetic_order": "ferromagnetic"}, "notes_on_the_results": {"notes": ["With 2% less and more volume (steps of 0.02 in ln V), and the shape and atoms relaxed, in the same magnetic order, the pressure changes by +4.15 and −3.76 GPa, which is a bulk modulus of 198 GPa. Each 1% of volume changes a by 0.33% and c by 0.35%.", "The integral of the spin density's size, which is 2.44 μB per atom, changes by −0.49% when squeezed and by +0.48% when stretched, so d ln m/d ln V is 0.24. The net moment changes by −0.038 and +0.037 μB per formula unit.", "The remaining notes are on the crystal's structure and ground state.", "The ground state leaves out spin–orbit coupling, which is strong on Rh, and can change or remove the moments, and with them the order and any gap."]}, "run_times": {"this_property": ["r²SCAN relaxation in a fixed cell, 5 runs (6 atoms, 1,024 k-points, spin-polarised): from 10 s to 23 s (both of those: 3 steps) on 16 vCPUs, summing to 85 s."]}}